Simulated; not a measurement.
{"formula": "C10H20CuN2O4", "space_group": "P1", "property": "orbital make-up of the electronic states", "method": {"name": "r²SCAN+rVV10, with Löwdin's projections of the states", "program": "our DFT code", "known_error": "In our tests on 61 crystals, our DFT code and VASP agreed within 0.05 eV on a centre and 1 point on a share nine times in ten, but another choice of orbitals often changes a share by 10 to 60% of itself, and typically moves a centre by 0.1 eV, or by 0.3 for an early metal's d and 0.7 for a metal's p."}, "notes": ["Our DFT code projects the states on free atoms' orbitals, made orthogonal by Löwdin's method, and our own script averages over energy, so counts and shares are approximate.", "A shell's centre is the mean energy of the middle 80% of its filled states, over all its element's atoms, and its marks are the means around their 10% and 90% points. Its count includes its share of the bonds, so a formally empty shell has one too.", "What a shell has below the lowest energy that is counted, as in the 2s bands of N, O and F, is left out, so its count can be short.", "Energies are from the valence-band top, and states are counted down to −12 eV. A shell may have gaps between its marks, so its centre is a mean and needn't be a level. Weight in a distant band can pull a mark far out, and the centre too.", "The shares of the highest filled and the lowest empty state are means over any states that are degenerate with them. Those within 0.3 eV can differ, since a flatter band nearby can outweigh that state.", "The rest of the states lies in shells that aren't named, such as most elements' outer s, or in no orbital, as between the atoms. Most metals' empty p shells aren't projected on, so their neighbours' counts and shares take in part of that weight.", "The remaining notes are on the crystal's structure and ground state.", "r²SCAN binds monovalent Cu in oxides too weakly against divalent Cu and the metal, by about 0.1 eV for each Cu atom in our test against measurement. So it makes Cu₂O unstable against CuO and Cu, though the real one is stable.", "Without a U, the gap in r²SCAN+rVV10 of a compound with moments on an open d shell can be several times too narrow.", "r²SCAN+rVV10 can choose the wrong magnetic order, or give one to a crystal that really has none."], "caution": "The crystal's structure or ground state is in some doubt; see the notes after the results.", "values": {"filled_shells": {"N 2p": {"electrons_per_atom": 4.0, "centre_eV": -5.96, "lower_mark_eV": -8.7, "upper_mark_eV": -2.3}, "H 1s": {"electrons_per_atom": 0.6, "centre_eV": -5.37, "lower_mark_eV": -9.2, "upper_mark_eV": -3.1}, "Cu 3d": {"electrons_per_atom": 9.3, "centre_eV": -2.24, "lower_mark_eV": -4.5, "upper_mark_eV": -0.9}, "C 2p": {"electrons_per_atom": 2.7, "centre_eV": -5.29, "lower_mark_eV": -8.6, "upper_mark_eV": -3.0}, "O 2p": {"electrons_per_atom": 4.7, "centre_eV": -4.04, "lower_mark_eV": -8.1, "upper_mark_eV": -1.3}}, "shares_within_0.3_eV_of_the_valence_band_top_percent": {"O 2p": 34, "Cu 3d": 33, "N 2p": 24, "C 2p": 2, "H 1s": 1, "the rest": 6}, "shares_within_0.3_eV_of_the_conduction_band_bottom_percent": {"Cu 3d": 59, "O 2p": 17, "N 2p": 15, "C 2p": 2, "H 1s": 1, "the rest": 6}, "shares_of_the_highest_filled_state_percent": {"O 2p": 34, "Cu 3d": 31, "N 2p": 26, "C 2p": 2, "H 1s": 1, "the rest": 6}, "shares_of_the_lowest_empty_state_percent": {"Cu 3d": 60, "O 2p": 16, "N 2p": 15, "C 2p": 2, "H 1s": 1, "the rest": 7}, "other_spins_edge_below_the_valence_band_top_eV": 0.63, "other_spins_edge_above_the_conduction_band_bottom_eV": 2.24, "top_and_bottom_have_opposite_spins": true}, "structure": {"cell": {"a": 4.801, "b": 5.146, "c": 11.941, "alpha": 80.03, "beta": 90.92, "gamma": 80.34}, "sites": [["N", "1a", -0.0048, 0.0004, -0.0007], ["N", "1a", 0.2357, 0.6142, 0.7972], ["H", "1a", 0.1073, 0.2383, 0.1771], ["H", "1a", 0.0728, 0.7657, 0.766], ["H", "1a", 0.1259, 0.8647, 0.5288], ["H", "1a", 0.1501, 0.8457, 0.0353], ["H", "1a", 0.2097, 0.8305, 0.3303], ["H", "1a", 0.2202, 0.0378, 0.6342], ["H", "1a", 0.2148, 0.4193, 0.6604], ["H", "1a", 0.273, 0.7435, 0.1957], ["H", "1a", 0.3753, 0.6989, 0.839], ["H", "1a", 0.4002, 0.0555, 0.5059], ["H", "1a", 0.4638, 0.486, 0.4749], ["H", "1a", 0.5886, 0.0776, 0.2996], ["H", "1a", 0.634, 0.4097, 0.25], ["H", "1a", 0.6936, 0.7373, 0.6641], ["H", "1a", 0.6368, 0.9708, 0.0994], ["H", "1a", 0.7365, 0.6772, 0.4622], ["H", "1a", 0.7902, 0.358, 0.5518], ["H", "1a", 0.862, 0.2069, 0.3606], ["H", "1a", 0.881, 0.9228, 0.9442], ["H", "1a", 0.9609, 0.6834, 0.2636], ["Cu", "1a", 0.1225, 0.3108, 0.9044], ["C", "1a", 0.1087, 0.8248, 0.2484], ["C", "1a", 0.3051, 0.9238, 0.5701], ["C", "1a", 0.3803, 0.4886, 0.7062], ["C", "1a", 0.5206, 0.6756, 0.6198], ["C", "1a", 0.5724, 0.2332, 0.7687], ["C", "1a", 0.6369, 0.5392, 0.5222], ["C", "1a", 0.6476, 0.3797, 0.0277], ["C", "1a", 0.747, 0.2073, 0.2809], ["C", "1a", 0.798, 0.0989, 0.0824], ["C", "1a", 0.9526, 0.1041, 0.1959], ["O", "1a", 0.4093, 0.4696, 0.0571], ["O", "1a", 0.4599, 0.1056, 0.8536], ["O", "1a", 0.7802, 0.5117, 0.951], ["O", "1a", 0.8144, 0.1571, 0.7397]], "relaxed_in": "r²SCAN+rVV10", "starting_structure": "a measured one from the Crystallography Open Database"}, "ground_state": {"method": "r²SCAN+rVV10", "program": "our DFT code", "energy_above_hull_meV_per_atom": 96, "magnetic_order": "ferromagnetic", "kind_of_order_is_decided_in_this_method": false}, "notes_on_the_results": {"notes": ["The remaining notes are on the crystal's structure and ground state.", "Its volume ends 6% smaller than in the measured structure from which it began. The calculation leaves out thermal and zero-point expansion.", "The magnetic order is undecided, since the lowest states are too close to rank with confidence.", "The gap depends on the order: in r²SCAN+rVV10 and on the same k-points, another state, with opposed spins and no net moment, has a gap that is 0.11 eV wider."]}, "run_times": {"this_property": ["Our DFT code, r²SCAN+rVV10 single point with density of states (37 atoms, 90 k-points, 660-point k-mesh for the density of states, spin-polarised): 7.5 min on 16 vCPUs (Intel Xeon)."]}}